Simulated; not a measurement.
{"material": "amorphous SiO₂/largely crystalline HfO₂ with an oxide layer of 50% Pm and 50% Sm, at 10.9×10¹⁴ cations/cm²", "family": "thinner and thicker dipole layers between amorphous silica and largely crystalline hafnia", "design": {"dopant": "Pm", "codopant": "Sm", "share": 50, "cations": 12}, "added_cations_1e14_per_cm2": {"Pm": 5.44, "Sm": 5.44}, "method": "Learned potentials made this structure. NEP89 quenched the two films, and PET-MAD relaxed them, and then, with every mass set to 25 u, melted the middle of the stack at 5000 K, held it at 3200 K for 4.5 ps, cooled it to 1400 K in 9 ps and then to 100 K, and relaxed it. r²SCAN in our DFT code at 500 eV (PAW, Γ point, dipole correction) then relaxed it for up to 12 steps, towards 0.12 eV/Å. Atoms tagged 0 stayed where the potentials put them, and those tagged 2 moved as one body. The undoped stacks' and crystalline oxides' values were calculated beforehand in our DFT code, with the same PAW files. A threshold shift is the vacuum step of a blank, which is the same stack with a layer of HfO₂, less this stack's. The learned potential is poor for open 4f shells, so it melted La in place of Pm, and only the DFT relaxation tells the two apart. There Pm is trivalent, with its 4f electrons held in the core, so their levels are left out of the gap. The learned potential is poor for open 4f shells, so it melted Y in place of Sm, and only the DFT relaxation tells the two apart. There Sm is trivalent, with its 4f electrons held in the core, so their levels are left out of the gap. The blank's layer has as many cations as this one. What HSE06 adds to the blank is taken from a blank with eight. No cell was tested for whether bonds still join the silica to the hafnia.", "check_against_measurements": "At this dose the method failed its check. With La, Al and Y, mean shifts from the blank were 0.37 V off, where predicting no shift gives 0.29, though the three came out in the measured order. From the stack with no layer, which wasn't the check's zero, they were 0.20 V off. The measured values were interpolated or scaled from other doses, and the other elements and quantities are unchecked at this one. No measured shift was compared for Pm. No measured shift was compared for Sm.", "limits": "There is no silicon channel, gate metal or fixed charge, and the layer was put at the interface by hand. The potentials have no explicit long-range electrostatics. PET-MAD's energies favour large dipoles more than r²SCAN's do, so it probably exaggerates differences between layers. The slab's free faces can set its gap. The melt's height is fixed by an assumed volume for each oxide, which the added thickness mostly repeats.", "note": "This is one small glass. Its step scatters from glass to glass by 0.6 to 1.2 V, depending on the layer, so only the mean of many is a prediction. A state's shares are as our DFT code divides it among the atoms, and another division would give other shares.", "caution": "Some of these results are doubtful; see the notes after them.", "zero_of_the_shifts": "The blank only adds HfO₂ to HfO₂, which should shift nothing, yet its vacuum step lies 0.41 ± 0.05 V from that of the stack with no layer, for an unknown cause. So the zero of these shifts is unsure by about that much, and those from the blank were mostly more negative than the measured ones.", "threshold_shift_of_all_cells_V": {"mean": -0.766, "standard_error": 0.071, "cells": 128, "mean_from_the_stack_with_no_layer": -0.356}, "r2SCAN": {"vacuum_step_hafnia_less_silica_eV": -0.691, "slab_gap_eV": 4.205, "highest_filled_state_shares": {"O": 0.95, "Si": 0.0, "Hf": 0.04, "Sm": 0.01, "Pm": 0.0}, "lowest_empty_state_shares": {"O": 0.5, "Si": 0.02, "Hf": 0.34, "Sm": 0.04, "Pm": 0.1}, "threshold_shift_V": -0.859, "largest_force_left_eV_per_angstrom": 0.111, "dopants": {"Pm": {"effective_coordination_number": 5.1, "oxygen_bond_angstrom": 2.352, "share_of_its_oxygens_on_Si": 0.35, "share_of_its_oxygens_on_Hf": 0.5}, "Sm": {"effective_coordination_number": 5.29, "oxygen_bond_angstrom": 2.312, "share_of_its_oxygens_on_Si": 0.41, "share_of_its_oxygens_on_Hf": 0.44}}, "Si_O_Si_bridges": 42, "oxygens_on_one_Si": 12, "O_O_bonds": 0}, "structure_from_the_learned_potentials": {"cell_angstrom": [10.5, 10.5, 31.0], "elements": "O Si O Si O O O Si O O Si Si O O Si Si O Si O Si O O O O O O Si O O Si Si O Si O O O O O O O O O Si O Si Si Si Si O O O O O O O O Si Si O O O O Si Si O O Si O O O O Si O O Hf O Hf O O O O O O O Hf Hf O Hf O O O O O O O O O O O Hf O Hf O O O Hf Hf O Hf O Hf O O O O Hf O O O O O Hf Hf Hf O Hf O Hf O O O O O Hf Hf O Hf Hf Hf O Hf O Hf O O O O O O O Sm O Pm O Sm O Sm Pm O O Sm Sm Sm Pm O Pm Pm O O O O O O Pm", "tags": "100110101110011100010110001110011100100000011001011110001000101100111110121121111111111222122111222222212111222122212121222111112221211222211122111111111111111111111111111111", "positions_angstrom": [[6.637, 1.448, 12.603], [8.084, 5.656, 6.663], [2.458, 1.23, 7.859], [0.66, 10.176, 12.556], [3.987, 5.996, 9.975], [4.621, 7.228, 5.568], [2.423, 2.89, 9.95], [8.967, 0.831, 7.247], [3.741, 6.332, 12.553], [5.545, 7.582, 16.707], [2.01, 3.351, 11.446], [7.81, 8.662, 6.864], [7.625, 8.585, 8.497], [8.564, 7.058, 10.738], [2.917, 6.184, 11.188], [6.51, 9.124, 9.615], [8.011, 5.58, 8.291], [2.859, 3.557, 5.83], [8.404, 7.239, 6.336], [8.354, 4.687, 12.274], [5.014, 1.647, 7.306], [8.983, 5.723, 13.337], [7.116, 5.506, 18.786], [6.356, 9.006, 6.232], [0.539, 3.223, 8.027], [4.599, 8.04, 8.031], [7.112, 1.226, 11.083], [7.019, 10.135, 10.82], [3.764, 6.43, 15.34], [5.016, 5.669, 5.982], [3.93, 6.607, 8.458], [5.843, 7.943, 10.437], [1.241, 7.409, 9.253], [1.827, 4.987, 11.462], [9.648, 1.973, 6.298], [4.716, 5.544, 7.56], [0.894, 0.166, 10.997], [10.43, 6.488, 9.015], [6.643, 5.344, 5.898], [5.637, 10.237, 8.821], [2.336, 6.854, 8.215], [2.965, 3.714, 7.441], [6.07, 1.26, 8.453], [9.279, 9.413, 10.458], [4.552, 7.848, 15.415], [10.417, 3.417, 6.509], [4.815, 8.59, 6.502], [8.99, 8.368, 11.62], [9.85, 0.458, 8.542], [10.398, 8.665, 12.554], [2.146, 0.932, 15.679], [10.043, 0.781, 13.116], [1.894, 7.36, 10.751], [3.967, 4.629, 5.235], [7.546, 1.38, 7.805], [0.984, 8.976, 9.107], [3.059, 10.498, 14.704], [3.644, 0.997, 6.717], [3.87, 9.921, 6.287], [9.304, 4.615, 6.278], [8.692, 1.674, 10.984], [1.226, 3.705, 5.526], [8.987, 5.921, 9.61], [9.664, 2.108, 12.208], [8.76, 9.914, 6.459], [3.258, 1.998, 5.47], [0.02, 10.097, 9.717], [5.559, 8.111, 14.149], [6.214, 1.992, 9.923], [6.735, 4.841, 12.27], [7.889, 8.352, 12.79], [2.073, 2.758, 8.394], [6.782, 3.022, 20.251], [3.202, 9.13, 23.943], [10.232, 6.489, 21.568], [8.796, 5.214, 21.091], [1.449, 8.016, 24.229], [8.604, 9.215, 18.288], [3.326, 7.763, 19.843], [10.164, 4.825, 18.447], [0.949, 6.65, 15.086], [8.447, 2.585, 22.195], [7.483, 0.598, 19.769], [5.18, 0.162, 21.564], [3.132, 6.645, 21.504], [3.258, 1.329, 21.645], [10.349, 10.429, 20.257], [10.2, 0.103, 25.332], [8.449, 4.2, 25.758], [4.948, 4.2, 25.765], [4.796, 7.786, 22.045], [8.451, 1.394, 25.707], [1.452, 9.454, 25.755], [3.008, 2.736, 20.14], [1.456, 5.39, 20.837], [2.303, 4.598, 17.751], [10.199, 9.13, 23.942], [8.448, 9.452, 25.757], [4.949, 6.643, 25.708], [3.201, 5.35, 25.334], [10.197, 1.353, 23.747], [3.202, 0.099, 25.334], [1.447, 6.644, 25.7], [8.422, 0.047, 21.989], [1.446, 1.396, 25.704], [10.037, 1.426, 21.619], [8.561, 9.277, 20.383], [2.897, 10.284, 20.524], [6.7, 0.101, 25.334], [3.202, 3.88, 23.943], [8.448, 2.764, 24.232], [10.009, 7.674, 19.998], [6.696, 3.881, 23.944], [3.201, 1.353, 23.752], [4.95, 9.451, 25.761], [6.5, 1.366, 18.109], [6.694, 6.604, 23.752], [5.108, 2.94, 18.167], [6.697, 9.132, 23.942], [8.551, 7.808, 22.063], [10.199, 6.602, 23.747], [8.448, 8.015, 24.231], [6.698, 5.349, 25.336], [2.01, 2.85, 16.378], [6.68, 8.266, 19.948], [4.795, 9.271, 20.162], [10.068, 2.86, 20.176], [1.235, 3.71, 19.346], [1.452, 4.202, 25.757], [3.201, 6.603, 23.75], [4.953, 1.394, 25.71], [4.546, 5.348, 20.715], [8.451, 6.641, 25.701], [4.842, 3.532, 20.102], [8.488, 4.039, 19.375], [10.201, 3.878, 23.942], [4.95, 8.013, 24.233], [1.451, 2.764, 24.23], [10.201, 5.35, 25.331], [1.462, 7.79, 22.029], [6.878, 1.367, 21.603], [8.965, 6.416, 16.417], [4.949, 2.763, 24.234], [6.698, 1.355, 23.75], [8.117, 2.844, 17.76], [4.422, 0.727, 14.232], [8.813, 3.24, 13.029], [1.986, 10.097, 13.45], [1.422, 2.086, 22.13], [3.497, 9.096, 15.453], [9.539, 7.472, 14.502], [0.909, 8.585, 17.681], [6.723, 6.355, 21.372], [8.933, 9.358, 15.373], [0.702, 6.437, 17.236], [8.962, 4.68, 10.704], [1.374, 8.899, 19.8], [8.718, 4.076, 15.79], [0.706, 3.796, 15.308], [3.075, 3.139, 12.61], [7.453, 7.481, 17.783], [5.983, 6.955, 12.287], [2.297, 5.258, 14.169], [4.958, 4.978, 16.856], [4.918, 2.634, 22.01], [6.886, 10.176, 14.365], [10.037, 10.367, 17.073], [0.54, 2.786, 11.761], [6.974, 0.793, 16.306], [1.046, 2.198, 17.984], [3.57, 3.736, 15.356], [5.154, 10.421, 18.613], [6.462, 4.165, 15.349], [5.174, 2.976, 13.651]]}, "structure_after_r2SCAN": {"cell_angstrom": [10.5, 10.5, 31.0], "elements": "O Si O Si O O O Si O O Si Si O O Si Si O Si O Si O O O O O O Si O O Si Si O Si O O O O O O O O O Si O Si Si Si Si O O O O O O O O Si Si O O O O Si Si O O Si O O O O Si O O Hf O Hf O O O O O O O Hf Hf O Hf O O O O O O O O O O O Hf O Hf O O O Hf Hf O Hf O Hf O O O O Hf O O O O O Hf Hf Hf O Hf O Hf O O O O O Hf Hf O Hf Hf Hf O Hf O Hf O O O O O O O Sm O Pm O Sm O Sm Pm O O Sm Sm Sm Pm O Pm Pm O O O O O O Pm", "tags": "100110101110011100010110001110011100100000011001011110001000101100111110121121111111111222122111222222212111222122212121222111112221211222211122111111111111111111111111111111", "positions_angstrom": [[6.636, 1.437, 12.607], [8.084, 5.656, 6.663], [2.458, 1.23, 7.859], [0.652, 10.183, 12.499], [4.009, 5.988, 9.957], [4.621, 7.228, 5.568], [2.449, 2.864, 9.932], [8.967, 0.831, 7.247], [3.756, 6.343, 12.521], [5.336, 7.468, 16.706], [2.036, 3.342, 11.412], [7.81, 8.662, 6.864], [7.625, 8.585, 8.497], [8.56, 7.094, 10.713], [2.945, 6.194, 11.162], [6.508, 9.13, 9.619], [8.011, 5.58, 8.291], [2.859, 3.557, 5.83], [8.404, 7.239, 6.336], [8.165, 4.582, 12.206], [5.014, 1.647, 7.306], [8.449, 5.813, 13.212], [6.787, 5.42, 18.654], [6.356, 9.006, 6.232], [0.539, 3.223, 8.027], [4.599, 8.04, 8.031], [7.108, 1.256, 11.078], [7.035, 10.17, 10.791], [3.637, 6.399, 15.262], [5.016, 5.669, 5.982], [3.93, 6.607, 8.458], [5.87, 7.939, 10.444], [1.242, 7.41, 9.255], [1.86, 4.98, 11.408], [9.648, 1.973, 6.298], [4.716, 5.544, 7.56], [0.899, 0.206, 10.957], [10.43, 6.488, 9.015], [6.643, 5.344, 5.898], [5.637, 10.237, 8.821], [2.336, 6.854, 8.215], [2.965, 3.714, 7.441], [6.07, 1.26, 8.453], [9.268, 9.455, 10.396], [4.449, 7.801, 15.371], [10.417, 3.417, 6.509], [4.815, 8.59, 6.502], [8.952, 8.437, 11.559], [9.85, 0.458, 8.542], [10.37, 8.694, 12.473], [2.102, 0.901, 15.559], [10.08, 0.81, 13.087], [1.905, 7.36, 10.745], [3.967, 4.629, 5.235], [7.546, 1.38, 7.805], [0.984, 8.976, 9.107], [3.02, 10.459, 14.612], [3.644, 0.997, 6.717], [3.87, 9.921, 6.287], [9.304, 4.615, 6.278], [8.682, 1.734, 10.996], [1.226, 3.705, 5.526], [8.976, 5.937, 9.611], [9.685, 2.14, 12.203], [8.76, 9.914, 6.459], [3.258, 1.998, 5.47], [0.036, 10.11, 9.697], [5.551, 8.083, 14.187], [6.211, 2.007, 9.912], [6.555, 4.485, 12.104], [7.839, 8.486, 12.707], [2.073, 2.758, 8.394], [6.547, 2.913, 19.94], [2.974, 9.105, 23.674], [9.984, 6.462, 21.299], [8.51, 5.209, 20.872], [1.222, 7.991, 23.96], [8.406, 9.322, 18.093], [3.16, 7.721, 19.587], [9.938, 4.737, 18.253], [0.789, 6.579, 14.912], [8.206, 2.576, 21.926], [7.254, 0.554, 19.554], [4.953, 0.139, 21.339], [2.937, 6.624, 21.261], [3.057, 1.327, 21.388], [10.13, 10.42, 20.044], [9.972, 0.078, 25.062], [8.221, 4.176, 25.488], [4.72, 4.175, 25.496], [4.576, 7.789, 21.794], [8.224, 1.37, 25.437], [1.224, 9.43, 25.486], [2.837, 2.728, 19.892], [1.228, 5.363, 20.568], [2.131, 4.511, 17.628], [9.971, 9.105, 23.673], [8.221, 9.427, 25.488], [4.722, 6.618, 25.439], [2.973, 5.325, 25.064], [9.969, 1.328, 23.478], [2.974, 0.074, 25.065], [1.219, 6.619, 25.431], [8.195, 0.03, 21.779], [1.218, 1.371, 25.435], [9.8, 1.407, 21.388], [8.338, 9.294, 20.166], [2.711, 10.28, 20.278], [6.472, 0.076, 25.065], [2.974, 3.856, 23.674], [8.22, 2.74, 23.962], [9.734, 7.594, 19.676], [6.468, 3.856, 23.675], [2.974, 1.328, 23.482], [4.722, 9.426, 25.492], [6.272, 1.398, 17.874], [6.467, 6.579, 23.483], [4.886, 2.968, 17.917], [6.47, 9.107, 23.672], [8.345, 7.794, 21.801], [9.972, 6.578, 23.478], [8.221, 7.991, 23.962], [6.47, 5.324, 25.066], [1.895, 2.796, 16.276], [6.48, 8.252, 19.752], [4.59, 9.271, 19.922], [9.816, 2.817, 19.948], [1.017, 3.63, 19.183], [1.225, 4.177, 25.488], [2.973, 6.579, 23.481], [4.725, 1.369, 25.441], [4.391, 5.337, 20.591], [8.223, 6.616, 25.432], [4.65, 3.56, 19.863], [8.25, 3.994, 19.19], [9.973, 3.854, 23.673], [4.722, 7.988, 23.964], [1.224, 2.74, 23.961], [9.973, 5.325, 25.062], [1.224, 7.746, 21.755], [6.642, 1.336, 21.356], [8.817, 6.294, 16.271], [4.721, 2.738, 23.965], [6.47, 1.33, 23.481], [7.946, 2.836, 17.514], [4.379, 0.656, 14.092], [8.855, 3.29, 13.042], [1.986, 10.04, 13.356], [1.2, 2.098, 21.84], [3.433, 9.071, 15.392], [9.367, 7.526, 14.427], [0.666, 8.645, 17.347], [6.498, 6.419, 21.127], [8.71, 9.473, 15.265], [0.613, 6.36, 17.106], [8.894, 4.692, 10.696], [1.168, 8.881, 19.522], [8.608, 4.065, 15.676], [0.538, 3.708, 15.24], [3.108, 3.119, 12.557], [7.342, 7.446, 17.635], [6.077, 6.817, 12.309], [2.219, 5.185, 14.024], [4.891, 4.933, 16.651], [4.718, 2.618, 21.743], [6.704, 10.165, 14.216], [9.883, 10.429, 16.933], [0.551, 2.826, 11.736], [6.621, 0.93, 16.026], [0.843, 2.088, 17.814], [3.492, 3.662, 15.264], [4.944, 10.439, 18.386], [6.364, 4.217, 15.164], [5.125, 2.882, 13.653]]}, "notes_on_the_results": {"known_limit": "Where our DFT code holds a lanthanide's 4f shell in the core, it uses pslibrary's PAW files with an added f projector. That projector was set by agreement with VASP, so a repeat in VASP isn't wholly independent. "}, "run_times": ["melt and quench of 2 cells with the learned potential PET-MAD, 64 runs (174 atoms): 3,325 to 5,804 s each on 4 vCPUs (AMD EPYC, Intel Xeon).", "r²SCAN relaxation in our DFT code, 128 runs (174 atoms): 193 to 1,130 s each on 16 vCPUs (AMD EPYC, Intel Xeon).", "HSE06 single point in our DFT code, 4 runs (174 atoms): 570 to 1,102 s each on 16 vCPUs (AMD EPYC, Intel Xeon)."]}